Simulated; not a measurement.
{"formula": "Ga2S3", "space_group": "P6_1", "property": "point defect", "of": {"defect": "S vacancy", "site": ["S", "6a", 0.0014, 0.3457, 0.872]}, "method": {"name": "DD-RSH-CAM supercell at one k-point, with the atoms held where r²SCAN left them after a search in PBEsol, and corrected for its size", "program": "VASP 6.6.1, with our DFT code for the band gap and the permittivities, and pydefect 0.10.1 for the correction", "known_error": "Seven anion vacancies' levels were 0.2 eV from measured ones on average."}, "notes": ["Charges from +2 to 0 were calculated, in a supercell of 90 atoms whose images lie 11.2 Å apart. There, at one mean-value k-point, away from Γ, VASP relaxed nine defect structures with PBEsol, and then, with r²SCAN, the best at each charge that the defect held. A relaxation stops, often at its first step in the second functional, once it is predicted to gain under 4 meV more in the first or 8 meV in the second, and that gain is counted. One that runs out of steps may have up to 50 meV left. The size correction (after Kumagai and Oba) uses a static permittivity of 8.5 to 10.9 by axis. Of three sites it is on the one that is lowest at a charge of +2, by 0.47 and 0.86 eV in PBEsol. Its other charges were started only there, and on another site its levels may differ.", "Only the nearest neighbours are listed, so longer bonds may be left out.", "The remaining notes are on the crystal's structure and ground state.", "The gap in r²SCAN is typically 20 to 30% too narrow, by our tests."], "caution": "Some of these results are doubtful; see the notes after them.", "values": {"host_band_gap_eV": 3.51, "stable_charges": [2, 0], "further_charges_may_be_stable": true, "transition_levels": [{"charges": "+2/0", "above_valence_band_eV": 1.39, "below_conduction_band_eV": 2.11}]}, "structure": {"cell": {"a": 6.477, "c": 18.14}, "sites": [["Ga", "6a", 0.0055, 0.3316, 0], ["Ga", "6a", 0.0183, 0.364, 0.6636], ["S", "6a", 0.0014, 0.3457, 0.872], ["S", "6a", 0.0149, 0.3337, 0.5363], ["S", "6a", 0.0138, 0.6744, 0.7113]], "relaxed_in": "r²SCAN", "starting_structure": "a calculated one from the Materials Cloud three-dimensional crystals database, as copied in the data set Massive Atomic Diversity"}, "ground_state": {"method": "r²SCAN", "program": "our DFT code", "energy_above_hull_meV_per_atom": 0, "magnetic_order": "none"}, "notes_on_the_results": {"notes": ["VASP then ran DD-RSH-CAM on three of the defect's structures and on the perfect cell, with the atoms held. Those are the states that were stable in r²SCAN or might become so, and the hybrid hasn't tested any other charge. The valence-band top is the perfect cell's highest level, moved by r²SCAN's step from its k-point to the true top, and the gap of 3.5 eV is DD-RSH-CAM's by our DFT code. DD-RSH-CAM's share of exact exchange falls from 100% at short range to 18% at long range, which is the inverse of the crystal's electronic permittivity, and is half way between at 0.4 Å.", "As the Fermi level rises through the gap, the defect's charge seems to go from +2 to 0. (+2/0) lies 1.39 eV above the valence-band top and 2.11 eV below the conduction-band bottom. It takes more than one electron at once (negative U), and there the charge +1 lies 0.52 eV higher. No negative state was found to be stable in the gap.", "Counting from the valence-band top, the study from r²SCAN's energies, in HSE06's gap of 2.9 eV, has (+2/0) at 0.92 eV. That puts (+2/0) 2.00 eV below HSE06's conduction-band bottom.", "At a charge of +2, one Ga atom nearby moves 1.2 Å away from the site, and then has 4 S at 2.18 to 2.48 Å, while 2 other Ga atoms move 0.7 to 1.1 Å away from the site. At a charge of 0, one Ga atom nearby moves 1.1 Å away from the site, and then has 4 S at 2.17 to 2.39 Å, while one other Ga atom moves 0.7 Å towards the site.", "No run was made at a negative charge, since the search stops where PBEsol shows no level of the defect's own for more electrons, so such a state isn't ruled out.", "The study in r²SCAN has these doubts, which the hybrid hasn't tested. With the Fermi level at the conduction-band bottom, Ga on S's site and a distant vacancy of Ga together cost 0.9 eV less, so there this vacancy may turn into such a pair. A separate search, for the crystal's doping limits or its neutral vacancies, which our DFT code relaxed from a learned potential's guesses, found this defect lower, with a formation energy at the valence-band top of 0.70 eV at a charge of 0, 3.15 eV at −1 and 5.69 eV at −2, though perhaps on another site. So a stable charge or a level may be missing or wrong here."]}, "run_times": {"this_property": ["Our DFT code, r²SCAN DFPT permittivity and Born charges with their ground state (30 atoms, 50 k-points, further k-points of its own for the field's response): 99 s on 16 vCPUs (AMD EPYC).", "Our DFT code, RPA@r²SCAN dielectric matrix at one q-point with its ground state (30 atoms, 4 k-points, 2,750 empty bands, 100 eV screening cutoff): 4.2 min on 16 vCPUs (AMD EPYC).", "Our DFT code, DD-RSH-CAM single point (30 atoms, 32 k-points): 2.5 min on 32 vCPUs (AMD EPYC).", "Our DFT code, DD-RSH-CAM's screened stand-in single point with band energies (30 atoms, 32 k-points, bands at 2 k-points): 3.8 min on 32 vCPUs (AMD EPYC).", "Our DFT code, r²SCAN single point (30 atoms, 32 k-points): 25 s on 4 vCPUs (AMD EPYC).", "Our DFT code, HSE06 single point with band energies (30 atoms, 32 k-points, bands at 2 k-points): 3.2 min on 32 vCPUs (AMD EPYC).", "Our DFT code, r²SCAN single point with band energies (30 atoms, 50 k-points, bands at 4 k-points): 13 s on 16 vCPUs (AMD EPYC).", "Our DFT code, r²SCAN DFPT Γ-point phonons, permittivity and Born charges with their ground state (30 atoms, 50 k-points, further k-points of its own for the field's response): 4.8 min on 16 vCPUs (AMD EPYC).", "pydefect, finite-size charge corrections, 10 runs: 2 to 3 s each on 4 vCPUs, summing to 22 s.", "Its runs, timed or not, include those on the perfect crystal, and the semilocal search for the defect's structures."]}}